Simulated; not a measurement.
{"formula": "Bi2O3", "space_group": "Pccn", "property": "Raman spectrum", "method": {"name": "harmonic modes at Γ, from force constants, Born charges and Raman tensors by perturbation theory in r²SCAN, with Placzek's formula for a powder's areas at 532 nm and 300 K, off resonance", "program": "The DFT code, with our own scripts for the modes, their symmetries and their areas", "known_error": "In our tests on 40 insulators, half of 110 measured Raman lines were met within 1.4%, and nine in ten within 7%; the line of largest area was the one that is measured strongest in 8 of 10 crystals (whose spectra we took from memory), and no efficiency was set against a measured one."}, "notes": ["Strongest means of largest area. Widths aren't calculated, and a narrow line may stand taller.", "Only a few kinds of bond are examined in naming a mode's motion, so it may also stretch others.", "The vibrations are calculated without spin–orbit coupling, which can shift them with such heavy atoms."], "caution": "Some of these results are doubtful; see the notes after them.", "values": {"lines_allowed_by_symmetry": 30, "strongest_line_cm-1": 280, "strongest_line_percent_of_area": 28, "strongest_line_efficiency_1e-9_per_cm_per_sr": 780, "total_efficiency_1e-9_per_cm_per_sr": 2800, "lines": [{"frequency_cm-1": 46, "symmetry": "B2g", "area_percent_of_strongest": null, "kinetic_energy_and_motion": "Bi 94%"}, {"frequency_cm-1": 56, "symmetry": "Ag", "area_percent_of_strongest": "<1", "kinetic_energy_and_motion": "Bi 92%"}, {"frequency_cm-1": 68, "symmetry": "B3g", "area_percent_of_strongest": 2, "kinetic_energy_and_motion": "Bi 96%"}, {"frequency_cm-1": 84, "symmetry": "B2g", "area_percent_of_strongest": "<1", "kinetic_energy_and_motion": "Bi 95%"}, {"frequency_cm-1": 86, "symmetry": "B1g", "area_percent_of_strongest": "<1", "kinetic_energy_and_motion": "Bi 91%"}, {"frequency_cm-1": 93, "symmetry": "B3g", "area_percent_of_strongest": "<1", "kinetic_energy_and_motion": "Bi 75%, O 25%"}, {"frequency_cm-1": 98, "symmetry": "B1g", "area_percent_of_strongest": 8, "kinetic_energy_and_motion": "Bi 100%"}, {"frequency_cm-1": 102, "symmetry": "Ag", "area_percent_of_strongest": 37, "kinetic_energy_and_motion": "Bi 58%, O 42%"}, {"frequency_cm-1": 102, "symmetry": "B3g", "area_percent_of_strongest": "<1", "kinetic_energy_and_motion": "Bi 73%, O 27%"}, {"frequency_cm-1": 126, "symmetry": "B2g", "area_percent_of_strongest": 6, "kinetic_energy_and_motion": "Bi 78%, O 22%"}, {"frequency_cm-1": 148, "symmetry": "B1g", "area_percent_of_strongest": 4, "kinetic_energy_and_motion": "Bi 95%"}, {"frequency_cm-1": 150, "symmetry": "Ag", "area_percent_of_strongest": 13, "kinetic_energy_and_motion": "Bi 96%"}, {"frequency_cm-1": 160, "symmetry": "B3g", "area_percent_of_strongest": 4, "kinetic_energy_and_motion": "O 72%, Bi 28%"}, {"frequency_cm-1": 182, "symmetry": "Ag", "area_percent_of_strongest": 55, "kinetic_energy_and_motion": "O 61%, Bi 39%"}, {"frequency_cm-1": 195, "symmetry": "B2g", "area_percent_of_strongest": 5, "kinetic_energy_and_motion": "O 77%, Bi 23%"}, {"frequency_cm-1": 223, "symmetry": "B3g", "area_percent_of_strongest": 19, "kinetic_energy_and_motion": "O 81%, Bi 19%"}, {"frequency_cm-1": 248, "symmetry": "B1g", "area_percent_of_strongest": 9, "kinetic_energy_and_motion": "O 93%"}, {"frequency_cm-1": 267, "symmetry": "B2g", "area_percent_of_strongest": 1, "kinetic_energy_and_motion": "O 97%"}, {"frequency_cm-1": 280, "symmetry": "Ag", "area_percent_of_strongest": 100, "kinetic_energy_and_motion": "O 89%"}, {"frequency_cm-1": 404, "symmetry": "B1g", "area_percent_of_strongest": 16, "kinetic_energy_and_motion": "O 96%; stretches Bi–O"}, {"frequency_cm-1": 427, "symmetry": "B2g", "area_percent_of_strongest": "<1", "kinetic_energy_and_motion": "O 98%; stretches Bi–O"}, {"frequency_cm-1": 433, "symmetry": "B3g", "area_percent_of_strongest": "<1", "kinetic_energy_and_motion": "O 97%; stretches Bi–O"}, {"frequency_cm-1": 450, "symmetry": "Ag", "area_percent_of_strongest": 20, "kinetic_energy_and_motion": "O 98%; stretches Bi–O"}, {"frequency_cm-1": 481, "symmetry": "B1g", "area_percent_of_strongest": "<1", "kinetic_energy_and_motion": "O 100%; stretches Bi–O"}, {"frequency_cm-1": 516, "symmetry": "B2g", "area_percent_of_strongest": "<1", "kinetic_energy_and_motion": "O 99%; stretches Bi–O"}, {"frequency_cm-1": 540, "symmetry": "B3g", "area_percent_of_strongest": "<1", "kinetic_energy_and_motion": "O 96%; stretches Bi–O"}, {"frequency_cm-1": 542, "symmetry": "Ag", "area_percent_of_strongest": 51, "kinetic_energy_and_motion": "O 97%; stretches Bi–O"}, {"frequency_cm-1": 601, "symmetry": "B2g", "area_percent_of_strongest": 6, "kinetic_energy_and_motion": "O 96%; stretches Bi–O"}, {"frequency_cm-1": 603, "symmetry": "B3g", "area_percent_of_strongest": "<1", "kinetic_energy_and_motion": "O 97%; stretches Bi–O"}, {"frequency_cm-1": 611, "symmetry": "B1g", "area_percent_of_strongest": "<1", "kinetic_energy_and_motion": "O 97%; stretches Bi–O"}], "optical_modes_by_where_symmetry_allows_them": {"Raman": "7Ag + 7B1g + 8B2g + 8B3g", "infrared": "6B1u + 7B2u + 7B3u", "neither Raman nor infrared": "7Au"}, "mean_electronic_permittivity": 5.13}, "structure": {"cell": {"a": 5.118, "b": 12.689, "c": 5.602}, "sites": [["Bi", "8e", 0.0418, 0.1261, 0.1823], ["O", "4c", 0.25, 0.25, 0.4902], ["O", "8e", 0.1256, 0.0575, 0.8343]], "relaxed_in": "r²SCAN", "starting_structure": "a measured one from the Crystallography Open Database"}, "ground_state": {"method": "r²SCAN", "program": "dft", "energy_above_hull_meV_per_atom": 0, "magnetic_order": "none"}, "notes_on_the_results": {"notes": ["Its lines under 50 cm⁻¹ aren't counted among the strongest, in the shares or in the efficiencies. They lie close to the laser's own line, and their areas go nearly as the inverse square of an unsure frequency. As calculated, and in percent of the strongest line above 50 cm⁻¹, the area is under 1 at 46 cm⁻¹.", "In the vibration at 280 cm⁻¹, with the largest move of an atom taken as 0.1 Å, the first-order changes of length include −0.02 to +0.06 Å for Bi–O (2.09 to 2.48 Å long, and changing most at 2.18).", "For the three strongest lines above 50 cm⁻¹, the sites with at least 15% of the kinetic energy are: O1 (77%) in the Ag line at 280 cm⁻¹; O2 (59%) and Bi (39%) in the Ag line at 182 cm⁻¹; O2 (97%) in the Ag line at 542 cm⁻¹. An element's sites are numbered in the structure's order.", "With a least direct gap of only 2.70 eV in r²SCAN, the Raman strengths are rough, and in our test a gap of 1.2 eV gave ZnO the wrong strongest line. They grow fast as a gap narrows, so any error in the gap shows in them, and a laser of 2.33 eV that is near the real gap, or above it, gives other strengths, by resonance.", "A separate calculation of its harmonic spectrum, by frozen waves, found no imaginary mode at its own wavevectors.", "The remaining notes are on the crystal's structure and ground state.", "Without spin–orbit coupling, a wide gap in r²SCAN of an oxide of Bi is typically within about 10% of the measured edge of absorption."]}, "run_times": {"this_property": ["r²SCAN DFPT Γ-point phonons, permittivity and Born charges with their ground state (20 atoms, 48 k-points, further k-points of its own for the field's response): 1.7 min on 16 vCPUs (AMD EPYC).", "r²SCAN DFPT Γ-point phonons with their ground state (20 atoms, 168 k-points): 2.4 min on 16 vCPUs (AMD EPYC).", "r²SCAN DFPT Raman tensors and χ⁽²⁾ with their ground state (20 atoms, 40 k-points, 108-point k-mesh for the density and further k-points of its own for the field's response): 92 s on 16 vCPUs (AMD EPYC).", "Together these used 90 vCPU-minutes."]}}